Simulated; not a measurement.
{"formula": "Sc3MgIn2", "space_group": "C2/m", "property": "orbital make-up of the electronic states", "method": {"name": "r²SCAN, with Löwdin's projections of the states", "program": "our DFT code", "known_error": "In our tests on 61 crystals, our DFT code and VASP agreed within 0.05 eV on a centre and 1 point on a share nine times in ten, but another choice of orbitals often changes a share by 10 to 60% of itself, and typically moves a centre by 0.1 eV, or by 0.3 for an early metal's d and 0.7 for a metal's p."}, "notes": ["Our DFT code projects the states on free atoms' orbitals, made orthogonal by Löwdin's method, and our own script averages over energy, so counts and shares are approximate.", "A shell's centre is the mean energy of the middle 80% of its filled states, over all its element's atoms, and its marks are the means around their 10% and 90% points. Its count includes its share of the bonds, so a formally empty shell has one too.", "Energies are from the Fermi level, and states are counted down to −17 eV. A shell may have gaps between its marks, so its centre is a mean and needn't be a level. Weight in a distant band can pull a mark far out, and the centre too.", "Densities of states are of both spins, and are converged to about 5%, except beside narrow peaks and in dips. Those at the Fermi level are averaged over about 0.1 eV, so beside a steep edge they take in its tail.", "The rest of the states lies in shells that aren't named, such as most elements' outer s, or in no orbital, as between the atoms. Most metals' empty p shells aren't projected on, so their neighbours' counts and shares take in part of that weight.", "The d shell of Sc is wide enough to take in part of the neighbours' states, so its weight in the filled states and at the Fermi level can be too high.", "These states are calculated without spin–orbit coupling, which would split In 5p."], "caution": "The crystal's structure or ground state is in some doubt; see the notes after the results.", "values": {"filled_shells": {"Sc 3d": {"electrons_per_atom": 2.0, "centre_eV": -1.38, "lower_mark_eV": -4.2, "upper_mark_eV": -0.2}, "In 5s": {"electrons_per_atom": 1.3, "centre_eV": -6.03, "lower_mark_eV": -7.5, "upper_mark_eV": -3.4}, "In 5p": {"electrons_per_atom": 2.8, "centre_eV": -2.32, "lower_mark_eV": -4.9, "upper_mark_eV": -0.9}}, "states_at_the_fermi_level_per_eV_per_atom": 0.69, "mean_states_per_eV_per_atom_in_ranges_from_the_fermi_level": {"−1.5 to 0 eV": 0.62, "−0.3 to 0 eV": 0.65, "0 to 0.3 eV": 0.47, "0 to 1.5 eV": 1.05}, "shares_at_the_fermi_level_percent": {"Sc 3d": 80, "In 5p": 8, "the rest": 11}, "states_at_the_fermi_level_per_eV_per_atom_of_its_element": {"Sc 3d": 1.11, "In 5s": 0.009, "In 5p": 0.17}}, "structure": {"cell": {"a": 8.855, "b": 4.924, "c": 12.322, "beta": 93.01}, "sites": [["Sc", "4i", 0.0033, 0, 0.2516], ["Sc", "4i", 0.3312, 0, 0.5797], ["Sc", "4i", 0.3339, 0, 0.0802], ["Mg", "4i", 0.331, 0, 0.8313], ["In", "2a", 0, 0, 0], ["In", "2c", 0, 0, 0.5], ["In", "4i", 0.3359, 0, 0.3232]], "relaxed_in": "r²SCAN", "starting_structure": "a calculated one from the Alexandria database"}, "ground_state": {"method": "r²SCAN", "program": "our DFT code", "energy_above_hull_meV_per_atom": 25, "magnetic_order": "antiferromagnetic"}, "notes_on_the_results": {"notes": ["Within 1.5 eV of the Fermi level the density of states, per eV and atom and averaged over about 0.1 eV, is highest (1.53) at +1.35 eV. Within 1.5 eV of the Fermi level it is lowest (0.38) at +0.20 eV.", "The remaining notes are on the crystal's structure and ground state.", "The crystal's relaxation began in space group P-3m1 with 12 atoms in the primitive cell, and didn't keep that symmetry.", "DFT often gives a metal weak moments that the real one lacks, so this one's may not be real."]}, "run_times": {"this_property": ["Our DFT code, r²SCAN single point with density of states (24 atoms, 84 k-points, 624-point k-mesh for the density of states, spin-polarised): 6.9 min on 16 vCPUs (AMD EPYC)."]}}